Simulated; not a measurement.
{"step": "W((CH3)3CN)2(N(CH3)2)2* + H* → W((CH3)3CN)2(N(CH3)2)* + HN(CH3)2*", "face": "tetragonal WSi₂(112)", "about": "Part of a network of reactions for the thermal atomic layer deposition of WSi2 on itself. The slab was cut from the crystal at rev-vdW-DF2's lattice (a = 3.226, c = 7.858 Å), and is 8.4 Å thick, with its lowest 57% of atoms held and Si outermost. In rev-vdW-DF2 it had the lowest surface energy of 19 endings of 9 low-index faces that aren't polar, each in its smallest cell, at chemical potentials midway between those of the film's equilibria with its two neighbouring solids. In rev-vdW-DF2's tests of this slab with Cl, CO and an adatom, a finer k-mesh than the energies' moved an energy of adsorption by up to 0.005 eV (0.3%), a wider cell (where the site was the same) by 0.04 eV (2.4%), and more held layers by 0.09 eV (5.5%), where the percentages are of those energies' mean size. Its outer atoms shift off their symmetric places, in patterns that lie within 0.02 eV a cell of one another. The film is taken to be this form of the crystal, though it may grow in another, or be amorphous.", "method": "Plane-wave PAW DFT in our DFT code. rev-vdW-DF2 made the structures and vibrations, from starts that learned potentials proposed, and r²SCAN+rVV10, optB88-vdW and RPBE are single points on those structures. optB88-vdW is close kin to rev-vdW-DF2, so their agreement shows little, and RPBE has no dispersion, so it binds large fragments too weakly. A star marks what is adsorbed. Each fragment is alone in its cell on a clean face, where a film that grows is crowded and rough. Energies are electronic, with no zero-point energy unless they say so. The slab is W32Si80, with its lowest 64 atoms held, in a cell of 1.66 nm² by 27.5 Å, with a dipole correction. Its k-mesh is 2×2 shifted for structures and 3×3 shifted for energies, which are extrapolated from a Gaussian smearing of 0.2 eV. Each energy had a search for lower electronic states. rev-vdW-DF2's also tested for a magnet, and the other methods have spin only where it found one. Reactants and products are each at their lowest found, and apart, from runs that aren't among those timed here. For a metal complex that any cycle doses, a whole silane, H2, O2, O3 and N2O, that is only among the forms in which it lands from the gas.", "search": "The learned potential PET-MAD began 36 scans and 80 guesses with the bonds half made, and refined the lowest.", "known_errors": ["Against 9 binding energies of H, O and small molecules on Ru, Rh and Ir, derived from measurements, the mean absolute error was 0.33 eV (29% of the mean size) in rev-vdW-DF2, 0.49 (43%) in r²SCAN+rVV10, 0.33 (29%) in optB88-vdW and 0.29 (25%) in RPBE. In rev-vdW-DF2, all of them were too strong. RPBE's error is mostly that of NH₃ and two alkanes, which it binds too weakly or not at all. In rev-vdW-DF2, 7 differences between them of over 0.2 eV (0.61 on average) were 25% off, and 100% had the right sign. So rev-vdW-DF2 missed our pass mark (0.2 eV and 25%, with differences under 50% off and 85% right in sign). Trends between faces are barely tested. No measured case had a halogen, a precursor or a large ligand, or was on Mo or a compound.", "In all 26 whole reactions that were checked against tabulated enthalpies (of metal halides, carbonyls and RuO₄), all four methods put the way from the gaseous precursor to the film too far uphill, by a mean 1.6 to 1.9 eV a molecule (47% to 57% of the mean size). Their spread doesn't show this error, and how it's shared among the steps is unknown.", "A random 162 steps were searched again on PET-MAD alone, about three times as hard and from another seed. In rev-vdW-DF2 its top was over 0.1 eV lower (about 14% of a typical barrier) in 24, and that much higher in 11. Only 10 of the lower ones were converged saddles that lead to the products, and those were at most 0.5 eV lower.", "As a test of the program alone, VASP made r²SCAN+rVV10 single points on the same structures for 1099 steps of smaller fragments without spin. Its barriers differed from our DFT code's by a mean 0.004 eV (0.6% of their mean size), and by at most 0.03."], "outcome": "Its barrier is unknown, which doesn't show that the step is slow. The search with the potential found no path from these reactants to these products.", "reaction_energy_eV": {"rev-vdW-DF2": -0.71, "r²SCAN+rVV10": -0.72, "optB88-vdW": -0.51, "RPBE": -0.92, "range": "0.41 eV, 57% of their mean size (0.21 eV without RPBE)", "signs": "agree"}, "notes": ["Whatever has over nine atoms other than H is in a wider cell than the rest. Each energy is taken against its own cell's clean slab."], "run_times": ["a search for a fragment's poses with the learned potential PET-MAD (159 atoms): 2,434 s on 16 vCPUs (AMD EPYC).", "a search for a step's saddles with the learned potential PET-MAD (160 atoms): 8,620 s on 16 vCPUs (AMD EPYC)."]}